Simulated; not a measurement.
{"kind": "a ferroelectric domain wall's energy and its barrier to moving", "material": "Hf₀.₇₅Zr₀.₂₅O₂ (ordered, with one Zr in each 12-atom cell)", "phase": "the polar orthorhombic phase (Pca2₁), with its long axis a, its polar and spacer layers of oxygen stacked along b, and its polar axis c. Its non-polar parent is taken as the cubic fluorite", "condition": "on its own relaxed lattice", "wall": "180° wall on (110), with the tetragonal pattern reversed and the polar layers in register", "domains": "B is A under the operation (a,b,−c) about a cation's site of the cubic fluorite. The tetragonal pattern is the oxygen columns' alternating shift along a.", "route": "As the wall moves, the threefold oxygens pass through the cations' plane, into the next tetrahedron along c.", "method": "Plane-wave PAW DFT at 0 K, with no applied field and no zero-point energy, in our DFT code, whose builds are named with the runs below. The main method is r²SCAN+rVV10, on whose forces the structures were relaxed. The periodic cell has 180 sites and two walls, and is 54 Å long. Its first two vectors are the single domain's, and its third was free. The two domains were joined at a plane and relaxed, from 1 start. The learned potential PET-MAD then relaxed 15 shaken or shifted copies of one wall, and DFT tried 2 of the other forms that it found. The step is a climbing elastic band of 7 images, on which one wall moves by 3.63 Å to its next like place, everywhere at once. PET-MAD relaxed 4 starting paths, and DFT 1 of them, with steps that the potential proposed. For those starts and steps, a rough term for long-range electric fields was added to the potential. All that was done again in r²SCAN and PBEsol, each from its own relaxed crystal. The values in LDA and HSE06 are single points on the main method's structures, stretched to each one's own lattice, which tend to agree better than separate relaxations would. Our DFT code's energies are on a 4×3×1 k-mesh through Γ, where the relaxations had it shifted, at a cutoff of 540 eV (510 in HSE06). Its search for lower electronic states was on for each of those points, which were closed shells, without spin. A real wall moves far more easily, by small nuclei and with the help of heat.", "numerical_checks": "In a few early wurtzites and PbTiO₃, VASP's wall energies and barriers on the same structures lay within 3% of these. In 19 walls a search three times as wide changed no energy by over 0.1%, and lowered no barrier by over 3.4 mJ/m² (7%). In short cells of 17 wurtzites and PbTiO₃ the RPA's wall energies lay 3 to 14% over r²SCAN's, and its barriers within 9%. In AgI, CuI and CuBr its energies were 25 to 290% higher, and its barriers up to 41%. In nine fluorites its energies lay within 3%, but for the Pbca wall's, which were about 10 mJ/m² (35 to 71%) lower, and its barriers were up to 54% higher. In longer cells GaN's values moved by under 1%, and the energy and barrier of PbTiO₃'s 90° wall by 1.5 and 11%.", "series": ["Domain walls in Hf₀.₇₅Zr₀.₂₅O₂ (ordered, with one Zr in each 12-atom cell), on its own relaxed lattice, changing the wall", "The 180° wall on (110), with the tetragonal pattern reversed and the polar layers in register, moving so that the threefold oxygens pass through the cations' plane, into the next tetrahedron along c, in crystals of the fluorite family on their own lattices, changing the crystal"], "lab_check": "No measured wall energy, barrier or binding energy was found for HfO₂ or ZrO₂, so these values are unchecked. Of the first twelve 180° walls calculated in Hf₀.₅Zr₀.₅O₂, the main method's lowest is the one that is locally Pbca, which is the one that has been imaged (PMC8814215). That is a weak test, since earlier calculations agree. A preprint's line scans find more La at two of HfO₂'s walls than in the domains (arXiv:2603.15041), and our mark, set beforehand, was that La paired with a vacancy binds by over 0.05 eV at more than half of the walls. It does so at four of the six that were calculated, one of them by only 0.07 eV, and the other two give no binding, since the vacancy hops. That too is weak, as it tests only a sign, and our rule for telling a hop was settled after those runs.", "doubts": ["Some of these results are doubtful; see the notes after them."], "wall_energy_mJ_per_m2": {"r²SCAN+rVV10": 175.4, "r²SCAN": 189.2, "PBEsol": 169.6, "LDA": 172.0, "HSE06": 204.1}, "barrier_to_one_step_mJ_per_m2": {"r²SCAN+rVV10": 44.9, "r²SCAN": 50.8, "PBEsol": 50.7, "LDA": 48.3, "HSE06": 57.6}, "frame": "The wall lies in the xy plane, with the domain A above it and B below, and a step moves it upwards, so that B grows. From the non-polar parent, A's cations are shifted against its anions towards +x, and B's towards −x, and at a 90° wall both towards +z as well. A row is a line of atoms along x.", "in_r²SCAN+rVV10": {"single_domain": {"lattice_Å": {"a": 5.241, "b": 5.028, "c": 5.053}, "change_of_polarisation_as_the_wall_passes_by_Berry_phases_µC_per_cm2": 135.1}, "expansion_across_the_wall_pm": -7, "offset_of_A's_cation_lattice_from_B's_along_x_and_y_pm": [6, 2], "rows_across_the_wall": {"columns": "element, height above the wall (Å), shift along x (Å) from the middle of its four cations in the cubic parent", "rows": ["O -8.2 0.586", "O -8.2 -0.001", "O -6.3 0.005", "O -6.3 0.572", "O -4.5 0.600", "O -4.5 -0.003", "O -2.7 -0.006", "O -2.7 0.623", "O -0.9 0.859", "O -0.9 0.012", "O 0.9 -0.008", "O 0.9 -0.834", "O 2.7 -0.645", "O 2.7 0.012", "O 4.5 -0.001", "O 4.5 -0.585", "O 6.4 -0.591", "O 6.4 0.001", "O 8.2 -0.004", "O 8.2 -0.567"]}, "bonds_and_charges": {"about": "An ion's neighbours are the counter-ions within 1.27 times the mean of its three shortest bonds.", "in_a_domain": {"Zr": {"ions_by_number_of_neighbours": {"7": 1}, "shortest_mean_longest_bond_Å": [2.034, 2.159, 2.253], "least_and_most_Bader_charge": [2.69, 2.69]}, "Hf": {"ions_by_number_of_neighbours": {"7": 3}, "shortest_mean_longest_bond_Å": [2.027, 2.144, 2.232], "least_and_most_Bader_charge": [2.73, 2.73]}, "O": {"least_and_most_Bader_charge": [-1.37, -1.35]}}, "within_2.9_Å_of_the_wall": {"Hf": {"ions_by_number_of_neighbours": {"7": 6}, "shortest_mean_longest_bond_Å": [2.018, 2.145, 2.273], "least_and_most_Bader_charge": [2.72, 2.73]}, "O": {"least_and_most_Bader_charge": [-1.37, -1.34]}, "Zr": {"ions_by_number_of_neighbours": {"7": 2}, "shortest_mean_longest_bond_Å": [2.02, 2.157, 2.252], "least_and_most_Bader_charge": [2.69, 2.69]}}, "the_same_at_the_top_of_the_step": {"Zr": {"ions_by_number_of_neighbours": {"7": 2}, "shortest_mean_longest_bond_Å": [2.009, 2.158, 2.235], "least_and_most_Bader_charge": [2.68, 2.69]}, "Hf": {"ions_by_number_of_neighbours": {"6": 1, "7": 3}, "shortest_mean_longest_bond_Å": [1.991, 2.142, 2.315], "least_and_most_Bader_charge": [2.72, 2.73]}, "O": {"least_and_most_Bader_charge": [-1.37, -1.34]}}}, "step": {"wall's_area_in_the_cell_Å2": 36.7, "images'_energies_meV": [0, 23, 103, 96, 43, 65, 75, 90, 0], "share_of_the_step's_dipole_by_formal_charges": [0.0, 0.03, 0.16, 0.35, 0.51, 0.69, 0.74, 0.83, 1.0], "furthest_move": "O, by 1.10 Å", "order": "The cell's 2 moving rows go partly out of step."}}, "in_r²SCAN": {"lattice_Å": {"a": 5.256, "b": 5.04, "c": 5.068}, "change_of_polarisation_as_the_wall_passes_by_Berry_phases_µC_per_cm2": 137.8}, "in_PBEsol": {"lattice_Å": {"a": 5.235, "b": 5.026, "c": 5.049}, "change_of_polarisation_as_the_wall_passes_by_Berry_phases_µC_per_cm2": 134.7}, "band_edges": {"about": "On the k-mesh, with the potentials lined up in the middles of the domains.", "r²SCAN+rVV10": {"gap_of_a_single_domain_eV": 4.705, "gap_of_the_cell_with_walls_eV": 4.728, "shifts_of_its_valence_and_conduction_edges_eV": [-0.02, 0.0]}, "HSE06": {"gap_of_a_single_domain_eV": 5.829, "gap_of_the_cell_with_walls_eV": 5.85, "shifts_of_its_valence_and_conduction_edges_eV": [-0.02, 0.0]}}, "structure_in_r²SCAN+rVV10": {"about": "The atoms within 5.5 Å of the plane where the domains were joined, in Å.", "cell": [[5.053, 0.0, 0.0], [0.0, 7.263, 0.0], [-0.009, -1.332, 54.284]], "atoms": ["Zr -0.015 3.548 -4.326", "Hf 0.003 7.309 -4.450", "O -0.671 5.527 -3.768", "O 1.842 4.603 -4.649", "O 1.257 1.873 -4.621", "O 3.775 1.749 -4.712", "Hf 2.499 5.182 -2.744", "Hf 2.525 1.687 -2.898", "O 1.217 3.411 -2.437", "O 3.741 3.394 -2.622", "O -0.600 7.987 -2.535", "O 1.873 7.012 -3.402", "Zr 0.083 0.071 -0.729", "Hf -0.121 3.855 -0.841", "O -0.288 1.991 -0.060", "O 2.072 1.084 -1.027", "O 1.252 5.596 -1.111", "O 3.774 5.648 -1.020", "Hf 2.699 1.708 0.843", "Hf 2.491 5.499 0.718", "O 1.334 -0.045 1.124", "O 3.850 -0.091 1.030", "O 0.531 4.500 1.029", "O 2.889 3.579 0.089", "Zr 0.054 3.882 2.893", "Hf 0.075 0.386 2.743", "O 0.683 5.829 3.436", "O 3.147 4.861 2.533", "O 1.370 2.143 2.445", "O 3.885 2.165 2.635", "Hf 2.567 5.522 4.449", "Hf 2.583 2.021 4.315", "O 1.316 3.684 4.636", "O 3.834 3.808 4.719", "O 0.745 0.985 4.648", "O 3.249 0.052 3.797"]}, "notes_on_the_results": {"doubts": ["In PBEsol: The band didn't fully converge, and the largest force at its top is 0.01 eV/Å."]}, "run_times": ["r²SCAN+rVV10 relaxation of the unit cell in our DFT code, with starts or steps proposed by the learned potential PET-MAD, and its Berry phases (12 atoms): 70 s on 8 vCPUs (AMD EPYC).", "r²SCAN+rVV10 relaxations and elastic bands of a clean wall in our DFT code, with starts or steps proposed by the learned potential PET-MAD and a rough term for long-range fields (180 atoms): 10,291 s on 16 vCPUs (Intel Xeon).", "r²SCAN+rVV10 single points in our DFT code, with a search for lower electronic states (180 atoms): 1,954 s on 16 vCPUs (AMD EPYC).", "LDA relaxation of the unit cell in our DFT code, with starts or steps proposed by the learned potential PET-MAD, and its Berry phases (12 atoms): 78 s on 8 vCPUs (AMD EPYC).", "LDA single points in our DFT code, with a search for lower electronic states (180 atoms): 277 s on 16 vCPUs (AMD EPYC).", "HSE06 relaxation of the unit cell in our DFT code, with starts or steps proposed by the learned potential PET-MAD (12 atoms): 181 s on 8 vCPUs (Intel Xeon).", "HSE06 single points in our DFT code, with a search for lower electronic states (180 atoms): 228 s on one H100.", "r²SCAN relaxation of the unit cell in our DFT code, with starts or steps proposed by the learned potential PET-MAD, and its Berry phases (12 atoms): 200 s on 8 vCPUs (AMD EPYC).", "r²SCAN relaxations and elastic bands of a clean wall in our DFT code, with starts or steps proposed by the learned potential PET-MAD and a rough term for long-range fields (180 atoms): 25,541 s on 16 vCPUs (Intel Xeon).", "r²SCAN single points in our DFT code, with a search for lower electronic states (180 atoms): 1,659 s on 16 vCPUs (Intel Xeon 6975P-C).", "PBEsol relaxation of the unit cell in our DFT code, with starts or steps proposed by the learned potential PET-MAD, and its Berry phases (12 atoms): 93 s on 8 vCPUs (AMD EPYC).", "PBEsol relaxations and elastic bands of a clean wall in our DFT code, with starts or steps proposed by the learned potential PET-MAD and a rough term for long-range fields (180 atoms): 11,786 s on 16 vCPUs (Intel Xeon).", "PBEsol single points in our DFT code, with a search for lower electronic states (180 atoms): 729 s on 16 vCPUs (Intel Xeon)."]}